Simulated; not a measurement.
{"material": "amorphous SiO₂/largely crystalline HfO₂ with an oxide layer of 50% Ce and 50% Cs, at 3.6×10¹⁴ cations/cm²", "family": "thinner and thicker dipole layers between amorphous silica and largely crystalline hafnia", "design": {"dopant": "Ce", "codopant": "Cs", "share": 50, "cations": 4}, "added_cations_1e14_per_cm2": {"Ce": 1.81, "Cs": 1.81}, "method": "Learned potentials made this structure. NEP89 quenched the two films, and PET-MAD relaxed them, and then, with every mass set to 25 u, melted the middle of the stack at 5000 K, held it at 3200 K for 4.5 ps, cooled it to 1400 K in 9 ps and then to 100 K, and relaxed it. r²SCAN at 500 eV (PAW, Γ point, dipole correction) then relaxed it for up to 12 steps, towards 0.12 eV/Å. Atoms tagged 0 stayed where the potentials put them, and those tagged 2 moved as one body. The undoped stacks' and crystalline oxides' values were calculated beforehand in the DFT code, with the same PAW files. A threshold shift is the vacuum step of a blank, which is the same stack with a layer of HfO₂, less this stack's. The blank's layer has as many cations as this one. What HSE06 adds to the blank is taken from a blank with eight. No cell was tested for whether bonds still join the silica to the hafnia.", "check_against_measurements": "At this dose the method failed its check. With La, Al and Y, mean shifts from the blank were 0.165 V off, where predicting no shift gives 0.166, though the three came out in the measured order. From the stack with no layer, which wasn't the check's zero, they were 0.05 V off. The measured values were interpolated or scaled from other doses, and the other elements and quantities are unchecked at this one. No measured shift was compared for Ce. No measured shift was compared for Cs.", "limits": "There is no silicon channel, gate metal or fixed charge, and the layer was put at the interface by hand. The potentials have no explicit long-range electrostatics. PET-MAD's energies favour large dipoles more than r²SCAN's do, so it probably exaggerates differences between layers. The slab's free faces can set its gap. The melt's height is fixed by an assumed volume for each oxide, which the added thickness mostly repeats.", "note": "This is one small glass. Its step scatters from glass to glass by 0.6 to 1.2 V, depending on the layer, so only the mean of many is a prediction. A state's shares are as the DFT code divides it among the atoms, and another division would give other shares.", "zero_of_the_shifts": "The blank only adds HfO₂ to HfO₂, which should shift nothing, yet its vacuum step lies 0.21 ± 0.05 V from that of the stack with no layer, for an unknown cause. So the zero of these shifts is unsure by about that much, and those from the blank were mostly more negative than the measured ones.", "threshold_shift_of_all_cells_V": {"mean": -0.886, "standard_error": 0.075, "cells": 119, "mean_from_the_stack_with_no_layer": -0.658}, "left_out_of_the_mean_because": "the gap was under 0.2 eV", "r2SCAN": {"vacuum_step_hafnia_less_silica_eV": -1.542, "slab_gap_eV": 0.059, "highest_filled_state_shares": {"O": 0.93, "Si": 0.07, "Hf": 0.0, "Cs": 0.0, "Ce": 0.0}, "lowest_empty_state_shares": {"O": 0.05, "Si": 0.0, "Hf": 0.0, "Cs": 0.0, "Ce": 0.95}, "threshold_shift_V": -0.326, "largest_force_left_eV_per_angstrom": 0.591, "dopants": {"Ce": {"effective_coordination_number": 5.39, "oxygen_bond_angstrom": 2.249, "share_of_its_oxygens_on_Si": 0.1, "share_of_its_oxygens_on_Hf": 0.9}, "Cs": {"effective_coordination_number": 5.02, "oxygen_bond_angstrom": 3.106, "share_of_its_oxygens_on_Si": 0.9, "share_of_its_oxygens_on_Hf": 0.2}}, "Si_O_Si_bridges": 45, "oxygens_on_one_Si": 6, "O_O_bonds": 0}, "structure_from_the_learned_potentials": {"cell_angstrom": [10.5, 10.5, 28.0], "elements": "O O O O Si O O Si Si Si O O Si O O O O Si Si O O O O O Si Si O Si O O O O O Si Si Si O Si Si Si Si O O O O O O Si O O O O O O O O O O Si Si Si O O Si O O Si O O O Si O O O Hf O O Hf O O O Hf O O Hf O Hf Hf O O O O Hf Hf Hf O O O Hf Hf O O O O O O O Hf Hf Hf Hf O O Hf Hf O O O O Hf O O Hf Hf O Hf O Hf O O O Hf O O O O O O Hf O O O O O Cs Cs Ce O O Ce O O O", "tags": "010010111110011101101110100110101000000001110010011010100001000001101110212112121222212221121112211222222211111112221111121121121212121222221211111111111", "positions_angstrom": [[6.782, 2.084, 7.275], [8.964, 8.405, 10.464], [2.41, 1.189, 8.072], [6.141, 0.869, 5.035], [0.942, 6.477, 12.019], [6.708, 7.78, 6.304], [4.776, 8.785, 9.725], [10.297, 0.831, 11.292], [10.495, 5.283, 9.56], [6.146, 8.291, 13.228], [2.424, 3.081, 11.998], [4.824, 8.987, 5.156], [7.979, 6.825, 6.722], [5.078, 2.451, 11.655], [4.527, 6.015, 9.859], [0.958, 6.351, 10.379], [10.348, 5.186, 7.957], [2.398, 0.359, 9.478], [8.304, 7.181, 9.609], [9.706, 1.882, 7.677], [1.237, 0.614, 10.605], [7.78, 8.261, 12.862], [9.012, 5.766, 10.018], [5.014, 4.557, 7.472], [4.752, 2.06, 10.121], [10.426, 5.354, 6.342], [1.465, 5.712, 5.89], [0.872, 3.526, 11.725], [2.169, 9.323, 9.076], [2.702, 5.34, 8.167], [0.452, 3.832, 10.177], [10.083, 3.88, 5.785], [10.442, 2.222, 12.163], [9.359, 0.531, 8.512], [7.016, 2.098, 5.662], [4.957, 0.007, 5.763], [5.346, 5.989, 5.213], [6.513, 0.741, 8.132], [1.21, 9.049, 7.795], [5.143, 7.518, 5.823], [9.977, 2.309, 6.131], [5.228, 7.493, 12.014], [0.516, 1.853, 17.381], [4.293, 7.106, 17.296], [9.336, 6.486, 5.846], [7.905, 10.429, 8.15], [3.683, 0.868, 10.257], [2.366, 6.455, 7.04], [0.948, 1.643, 5.796], [4.424, 4.801, 12.518], [6.087, 1.381, 9.549], [7.331, 5.355, 6.911], [10.285, 7.501, 12.542], [8.602, 1.874, 5.322], [4.105, 3.403, 9.481], [1.222, 7.476, 7.586], [6.362, 3.542, 5.262], [3.753, 7.246, 6.686], [2.174, 0.802, 6.476], [5.257, 7.44, 10.31], [5.979, 4.816, 6.192], [10.334, 9.829, 8.071], [5.356, 10.391, 7.361], [4.13, 4.898, 8.788], [1.809, 9.721, 6.448], [6.792, 6.997, 9.998], [3.976, 3.276, 12.506], [3.577, 0.885, 5.656], [9.267, 0.969, 10.068], [2.334, 7.03, 12.613], [9.154, 8.562, 12.064], [8.545, 7.534, 8.041], [7.636, 5.631, 21.138], [0.635, 4.92, 12.545], [2.384, 6.75, 21.435], [9.327, 1.767, 19.314], [4.149, 2.64, 13.976], [9.386, 1.498, 21.436], [2.365, 7.034, 19.214], [7.633, 8.157, 20.946], [7.617, 9.853, 17.289], [4.134, 4.166, 22.535], [4.126, 2.91, 20.952], [5.884, 8.123, 22.898], [2.383, 1.501, 21.436], [0.56, 9.873, 17.287], [5.886, 6.748, 21.43], [4.133, 9.415, 22.533], [2.386, 5.316, 22.965], [2.354, 9.505, 19.038], [5.886, 9.543, 19.124], [0.631, 8.156, 20.949], [5.897, 0.48, 17.71], [9.356, 0.515, 17.737], [4.183, 3.212, 18.846], [5.887, 5.314, 22.959], [0.632, 2.907, 20.954], [7.643, 4.582, 17.235], [9.343, 5.76, 17.676], [5.885, 1.499, 21.435], [9.385, 2.871, 22.907], [2.382, 8.123, 22.904], [5.884, 0.063, 22.961], [2.385, 0.065, 22.963], [4.134, 0.384, 21.143], [7.634, 2.907, 20.951], [4.145, 9.92, 17.315], [0.605, 8.425, 18.812], [7.628, 8.413, 18.817], [2.308, 0.491, 17.588], [4.119, 8.443, 18.815], [4.35, 4.492, 17.122], [5.885, 1.765, 19.283], [0.634, 9.412, 22.534], [7.635, 9.411, 22.532], [9.385, 0.061, 22.963], [9.38, 4.301, 19.097], [4.217, 1.922, 17.283], [7.622, 1.799, 17.297], [7.639, 3.174, 18.792], [2.339, 1.18, 15.606], [7.635, 0.382, 21.145], [3.956, 6.34, 13.564], [5.951, 5.786, 17.658], [9.383, 8.12, 22.901], [0.636, 3.214, 18.809], [9.36, 9.545, 19.131], [7.636, 4.165, 22.531], [2.417, 4.249, 18.84], [9.383, 5.314, 22.96], [2.4, 1.745, 19.244], [0.635, 4.163, 22.538], [5.591, 7.215, 14.369], [5.883, 2.874, 22.903], [9.371, 7.005, 19.296], [0.635, 0.38, 21.143], [0.636, 5.629, 21.145], [2.383, 2.874, 22.908], [9.386, 6.748, 21.432], [4.126, 8.159, 20.949], [5.909, 7.012, 19.291], [4.133, 5.633, 21.144], [2.91, 5.402, 15.012], [5.719, 9.77, 13.511], [7.265, 1.577, 13.603], [2.974, 10.16, 13.096], [2.974, 3.067, 15.636], [5.914, 4.329, 19.108], [0.498, 4.561, 17.133], [2.367, 5.91, 17.243], [0.442, 7.13, 17.248], [9.766, 10.11, 12.26], [7.648, 7.045, 17.329]]}, "structure_after_r2SCAN": {"cell_angstrom": [10.5, 10.5, 28.0], "elements": "O O O O Si O O Si Si Si O O Si O O O O Si Si O O O O O Si Si O Si O O O O O Si Si Si O Si Si Si Si O O O O O O Si O O O O O O O O O O Si Si Si O O Si O O Si O O O Si O O O Hf O O Hf O O O Hf O O Hf O Hf Hf O O O O Hf Hf Hf O O O Hf Hf O O O O O O O Hf Hf Hf Hf O O Hf Hf O O O O Hf O O Hf Hf O Hf O Hf O O O Hf O O O O O O Hf O O O O O Cs Cs Ce O O Ce O O O", "tags": "010010111110011101101110100110101000000001110010011010100001000001101110212112121222212221121112211222222211111112221111121121121212121222221211111111111", "positions_angstrom": [[6.782, 2.084, 7.275], [8.942, 8.42, 10.449], [2.41, 1.189, 8.072], [6.141, 0.869, 5.035], [0.945, 6.499, 11.999], [6.708, 7.78, 6.304], [4.808, 8.661, 9.586], [10.368, 0.84, 11.276], [10.536, 5.296, 9.552], [6.115, 8.465, 13.094], [2.495, 3.176, 12.007], [4.824, 8.987, 5.156], [7.979, 6.825, 6.722], [5.108, 2.638, 11.605], [4.529, 5.92, 9.952], [1.002, 6.374, 10.364], [10.348, 5.186, 7.957], [2.452, 0.35, 9.477], [8.313, 7.167, 9.604], [9.706, 1.882, 7.677], [1.305, 0.592, 10.626], [7.769, 8.362, 12.859], [9.065, 5.785, 10.039], [5.014, 4.557, 7.472], [4.751, 2.102, 10.112], [10.426, 5.354, 6.342], [1.465, 5.712, 5.89], [0.929, 3.558, 11.72], [2.191, 9.323, 9.063], [2.702, 5.34, 8.167], [0.522, 3.853, 10.17], [10.083, 3.88, 5.785], [10.522, 2.232, 12.153], [9.359, 0.531, 8.512], [7.016, 2.098, 5.662], [4.957, 0.007, 5.763], [5.346, 5.989, 5.213], [6.513, 0.741, 8.132], [1.21, 9.049, 7.795], [5.143, 7.518, 5.823], [9.977, 2.309, 6.131], [5.259, 7.461, 11.99], [0.419, 2.613, 17.932], [4.23, 7.94, 17.78], [9.336, 6.486, 5.846], [7.905, 10.429, 8.15], [3.719, 0.874, 10.292], [2.366, 6.455, 7.04], [0.948, 1.643, 5.796], [4.464, 4.733, 13.123], [6.09, 1.404, 9.55], [7.331, 5.355, 6.911], [10.265, 7.501, 12.526], [8.602, 1.874, 5.322], [4.06, 3.372, 9.404], [1.222, 7.476, 7.586], [6.362, 3.542, 5.262], [3.753, 7.246, 6.686], [2.174, 0.802, 6.476], [5.274, 7.378, 10.282], [5.979, 4.816, 6.192], [10.334, 9.829, 8.071], [5.356, 10.391, 7.361], [4.13, 4.898, 8.788], [1.809, 9.721, 6.448], [6.816, 6.917, 10.004], [4.012, 3.222, 12.652], [3.577, 0.885, 5.656], [9.317, 0.984, 10.071], [2.326, 7.061, 12.63], [9.158, 8.596, 12.04], [8.545, 7.534, 8.041], [7.597, 6.453, 21.631], [0.639, 4.948, 12.537], [2.345, 7.572, 21.928], [9.269, 2.587, 19.831], [4.135, 2.38, 14.029], [9.347, 2.321, 21.929], [2.314, 7.846, 19.685], [7.595, 8.979, 21.439], [7.581, 10.63, 17.779], [4.095, 4.988, 23.028], [4.087, 3.732, 21.445], [5.845, 8.945, 23.391], [2.345, 2.323, 21.929], [0.503, 10.643, 17.721], [5.847, 7.571, 21.923], [4.094, 10.238, 23.026], [2.348, 6.138, 23.458], [2.269, 10.334, 19.522], [5.839, 10.331, 19.627], [0.592, 8.979, 21.442], [5.894, 1.286, 18.243], [9.291, 1.314, 18.258], [4.166, 4.007, 19.303], [5.848, 6.137, 23.452], [0.593, 3.729, 21.447], [7.587, 5.388, 17.755], [9.298, 6.556, 18.172], [5.846, 2.321, 21.928], [9.346, 3.694, 23.4], [2.343, 8.945, 23.397], [5.845, 0.885, 23.454], [2.346, 0.887, 23.456], [4.095, 1.206, 21.636], [7.595, 3.729, 21.444], [4.07, 10.821, 17.846], [0.577, 9.202, 19.29], [7.586, 9.219, 19.315], [2.148, 1.316, 18.02], [4.037, 9.285, 19.301], [4.285, 5.349, 17.623], [5.855, 2.571, 19.819], [0.595, 10.234, 23.027], [7.596, 10.233, 23.025], [9.346, 0.884, 23.456], [9.339, 5.121, 19.606], [4.605, 2.86, 17.626], [7.613, 2.593, 17.834], [7.6, 3.988, 19.306], [2.396, 2.239, 16.198], [7.596, 1.204, 21.638], [3.965, 6.547, 13.631], [5.904, 6.618, 18.185], [9.345, 8.942, 23.394], [0.598, 4.035, 19.287], [9.33, 10.349, 19.629], [7.597, 4.987, 23.024], [2.387, 5.081, 19.332], [9.345, 6.136, 23.454], [2.459, 2.584, 19.621], [0.596, 4.986, 23.031], [5.501, 7.602, 14.383], [5.844, 3.696, 23.396], [9.336, 7.812, 19.778], [0.596, 1.202, 21.636], [0.598, 6.451, 21.638], [2.344, 3.696, 23.401], [9.348, 7.57, 21.925], [4.087, 8.981, 21.442], [5.866, 7.825, 19.79], [4.095, 6.455, 21.637], [3.074, 5.867, 15.33], [5.663, 9.963, 13.104], [7.364, 1.609, 13.229], [2.852, 10.342, 13.479], [3.72, 3.712, 15.784], [5.86, 5.146, 19.611], [0.443, 5.359, 17.666], [2.334, 6.629, 17.711], [0.43, 7.9, 17.718], [9.81, 10.129, 12.246], [7.593, 7.851, 17.823]]}, "run_times": ["melt and quench of 2 cells with the learned potential PET-MAD, 64 runs (153 atoms): 3,071 to 5,132 s each on 4 vCPUs (AMD EPYC, Intel Xeon).", "r²SCAN relaxation, 125 runs (153 atoms): 310 to 4,930 s each on 16 vCPUs (AMD EPYC, Intel Xeon).", "HSE06 single point, 4 runs (153 atoms): 398 to 984 s each on 16 vCPUs (AMD EPYC, Intel Xeon).", "r²SCAN relaxation, with no result as it passed its time limit: 21,604 s on 16 vCPUs (AMD EPYC)."]}